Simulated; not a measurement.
{"formula": "SrWON2", "space_group": "P1", "property": "surface energy and band edges", "of": {"face": "(0 0 1)", "terminations": ["SrN, with O at 0.33 Å beneath it as cut", "N, with W at 1.44 Å beneath it as cut"]}, "method": {"name": "r²SCAN on a slab", "program": "dft"}, "notes": ["The cut isn't flat, but goes round some atoms.", "The slab's two sides differ, so its energy and stress are their means, and any pair of numbers is in the order of the terminations.", "The slab is bare and stoichiometric. A learned potential (PET-OMat) chose its cut.", "The values leave out spin–orbit coupling."], "caution": "Some of these results are doubtful; see the notes after them.", "values": {"mean_surface_energy_J_per_m2": null, "ionisation_energy_eV": null, "electron_affinity_eV": null}, "structure": {"cell": {"a": 5.613, "b": 5.664, "c": 9.802, "alpha": 74.53, "beta": 73.71, "gamma": 60.72}, "sites": [["Sr", "1a", 0, 0, 0], ["Sr", "1a", 0.2345, 0.2729, 0.2445], ["Sr", "1a", 0.4874, 0.5349, 0.4836], ["Sr", "1a", 0.7432, 0.7678, 0.7451], ["W", "1a", 0.1028, 0.1576, 0.6115], ["W", "1a", 0.386, 0.3946, 0.8575], ["W", "1a", 0.6352, 0.6164, 0.1075], ["W", "1a", 0.8409, 0.9211, 0.3731], ["O", "1a", 0.2469, 0.7507, 0.2658], ["O", "1a", 0.2693, 0.1867, 0.7797], ["O", "1a", 0.4949, 0.0039, 0.036], ["O", "1a", 0.773, 0.7159, 0.2675], ["N", "1a", 0.0091, 0.5044, 0.5214], ["N", "1a", 0.2609, 0.7146, 0.7431], ["N", "1a", 0.4762, 0.5272, 0.0013], ["N", "1a", 0.5114, 1.0057, 0.5053], ["N", "1a", 0.7396, 0.2472, 0.2466], ["N", "1a", 0.7596, 0.2258, 0.7665], ["N", "1a", 0.9836, 0.507, 1.0007], ["N", "1a", 0.9972, 0.029, 0.4967]], "relaxed_in": "r²SCAN", "starting_structure": "a calculated one from the Open Quantum Materials Database", "slab": {"atoms": 60, "thickness_A": 27.9, "surface_cell": {"a": 5.61, "b": 5.66, "gamma": 60.7}}}, "ground_state": {"method": "r²SCAN", "program": "dft", "energy_above_hull_meV_per_atom": 0, "magnetic_order": "none"}, "notes_on_the_results": {"notes": ["As cut, the slab has an electric field inside, from a polar cut or from charge that passes between its sides, and it wasn't relaxed. Another termination of this face needn't have one. Such a field tilts a slab's levels, and makes its energy depend on its thickness. So its figures are unreliable, and none is given as a value.", "The cut breaks 25.2 Sr–N (2.64 to 2.98 Å), 7.2 W–N (1.88 to 2.34 Å) and 3.6 W–O (2.19 Å) bonds per nm², besides 3.6 Sr–O (3.34 Å) contacts, for the two new faces together.", "The remaining notes are on the crystal's structure and ground state.", "At its size, the gap in r²SCAN is typically 20 to 40% too narrow, by our tests, and can be under half the real one."], "on_the_method": {"known_error": "None applies, since it gives no value."}}, "run_times": {"this_property": ["The learned potential PET-OMat, first guess at the structure, which DFT may not use (20 atoms): 9 s on 4 vCPUs (AMD EPYC).", "The learned potential PET-OMat, screening and relaxations of candidate slabs (at most 128 atoms, 16 faces): 11 min on 16 vCPUs (AMD EPYC).", "r²SCAN single point, 4 runs: from 13 s (20 atoms, 100 k-points) to 3.0 min (60 atoms, 100 k-points, cell with vacuum) on 16 vCPUs (AMD EPYC), summing to 5.5 min.", "r²SCAN single point with band energies (20 atoms, 75 k-points, bands at 1 k-point): 11 s on 16 vCPUs (AMD EPYC).", "HSE06 single point with band energies (20 atoms, 75 k-points, bands at 1 k-point): 38 s on 32 vCPUs (AMD EPYC).", "Together these used 4.8 vCPU-hours."]}}